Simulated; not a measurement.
{"material": "amorphous ZnSnO₃", "defect": "interstitial Cu", "method": "These results are calculated by density functional theory, in the hybrid HSE06 unless a key names another functional. The film is modelled by 6 periodic cells, with no surface, which were chosen from 8 for a low energy and a wide gap. First the learned potential PET-MAD-S 1.6 quenched them from the melt at about 60 K/ps, with springs to keep hot anions from pairing. r²SCAN then aged each by keeping whichever of over 100 local disturbances lowered it, and r²SCAN+rVV10 relaxed it to zero stress. Plain r²SCAN then relaxed its atoms once more. Each site is a random hollow of a cell. The film only relaxes about the defect, and isn't melted or annealed with it, so an impurity that was there during growth may be bonded otherwise. The search can move the defect by a bond or more, and to another place at each charge. Our plane-wave PAW DFT code relaxed each charge at fixed volume and spin, first in r²SCAN (500 eV) from distorted starts and from the neighbouring charges' structures, and then in HSE06 (450 eV) from the best of those, at the k-point (¼, ¼, ¼), with Γ too for the band edges. Spin–orbit coupling and zero-point motion are left out. Charged cells have Kumagai and Oba's correction, and vertical levels that of Gake et al., both in our own code, with the film's dielectric constants from perturbation theory in r²SCAN, at Γ in one to three of its cells.", "known_error": "In our tests, mostly on vacancies, H and main-group guests in oxides and nitrides, a site's thermodynamic level in HSE06 moved by 0.05 eV in VASP at the same structures (root mean square), by 0.2 in a cell four times as large, and by 0.2 with 60% more starts, which moved a mean of six sites by 0.1. Most hardly moved, and a few by 1 eV or more. Those starts moved HSE06's vertical levels by 0.4 eV, and formation energies in both HSE06 and r²SCAN by 0.2, apart from two sites in Si₃N₄. Where we compared them, HSE06's gaps of such cells lay from about 1.5 eV under measured ones (SiO₂ and AlN) to about 1 over (Nb₂O₅), so whether a level near an edge is in a real film's gap isn't settled.", "check_against_measurements": "In HSE06, eleven vertical levels in amorphous oxides were 0.9 eV from measured absorption, photoemission and detrapping energies (root mean square), which misses our bar of 0.6, though an absorption also has the attraction that these leave out. The error in a change was 1.2 eV, against 2.1 for predicting none. HSE06's thermodynamic levels in two silicate glasses failed against redox potentials in melts: under 80% of pairs were in order, and changes were worse than predicting none. A melt compensates each charge and these cells don't, and the errors follow the defect's charge, by about 1 eV for each unit.", "definitions": "A level is the Fermi level at which two relaxed charges are equal in energy, whatever barrier lies between them. A vertical level keeps the atoms of its first charge, and has no attraction between electron and hole. Each method's edges are its own highest filled and lowest empty levels of the same cell with nothing added. They can be tail states, and they and the film's own traps can lie on the miscoordinated atoms that a fast quench leaves. U is the level at which a charge gains an electron less that at which it loses one. It is given only at sites where every carrier is on or beside the defect, and the spin on the Cu changes in both steps with no bond between anions made or broken, so its mean needn't be the difference of the mean levels. A carrier counts as spread if under about half of it lies in a sphere of 15 atoms' volume. So small a cell can't hold a shallow, hydrogen-like state. A state with no unpaired electron is spin-restricted. Each method has its own state of each charge, which is the lowest that it found, except that one with a spread carrier has to be 0.7 eV lower to count, and one with a carrier trapped elsewhere 0.5 eV. Charges that weren't tried can be lower, as the film itself can trap further carriers. A bond is any contact within 0.45 Å of the covalent radii's sum that no third atom bridges at over 80°. Formation energies have the Fermi level at the method's own valence edge, and exchange atoms with fcc Cu. They leave out what the glass itself gained, where undoing the defect shows a gain. If the Cu held all the change, its formal valence would be the charge. An atom's spin or share is that in its Voronoi cell.", "charges_tried": ["+3", "+2", "+1", "0", "−1"], "site": "2 of 6", "place_angstrom": [8.85, 7.86, 3.4], "the_host_cells_atoms_by_number_of_bonds_in_r2scan": {"O": {"3": 45, "4": 18}, "Sn": {"5": 6, "6": 15}, "Zn": {"3": 1, "4": 16, "5": 4}}, "structure_before_relaxing_made_from_the_r2scan_host": {"lattice_angstrom": [[10.832, 0.157, 0.045], [0.161, 10.828, 0.126], [0.05, 0.124, 10.786]], "positions_angstrom": {"O1": [7.28, -0.57, 0.47], "O2": [10.28, 3.53, 4.04], "O3": [2.62, 6.85, 2.33], "O4": [10.74, 2.54, 8.62], "O5": [5.34, 1.03, 0.39], "O6": [4.28, 2.23, 5.21], "O7": [0.46, 10.65, 7.97], "O8": [9.92, 6.3, 5.51], "O9": [4.39, 8.04, 4.31], "O10": [1.92, 6.47, 4.87], "O11": [2.83, 9.47, 8.55], "O12": [0.17, 2.83, 1.3], "O13": [7.66, 4.17, 1.11], "O14": [9.12, 6.74, 0.62], "O15": [7.57, 5.59, 3.53], "O16": [1.75, 1.35, 4.8], "O17": [0.41, 8.41, 3.28], "O18": [4.75, 5.29, 4.32], "O19": [4.87, 3.87, 10.19], "O20": [6.71, 4.65, 6.32], "O21": [9.94, 0.94, 10.78], "O22": [2.7, 4.18, 1.03], "O23": [7.06, 5.13, 9.09], "O24": [1.08, 6.51, 10.76], "O25": [10.76, 5.83, 2.49], "O26": [5.93, 1.9, 8.03], "O27": [9.7, 0.95, 5.51], "O28": [4.84, 3.27, 2.33], "O29": [9.82, 4.44, -0.44], "O30": [8.26, 7.7, 7.91], "O31": [2.02, 3.95, 3.64], "O32": [3.64, 6.99, 9.78], "O33": [3.99, 10.4, 5.9], "O34": [1.18, 4.23, 6.24], "O35": [2.93, 9.92, 3.08], "O36": [1.48, 7.09, 7.54], "O37": [-1.18, 8.91, 6.09], "O38": [4.21, 9.32, 0.66], "O39": [2.71, 1.56, 2.23], "O40": [9.89, 5.79, 8.17], "O41": [9.67, 9.1, 1.05], "O42": [6.54, 8.41, 2.37], "O43": [10.62, 8.41, 9.11], "O44": [4.95, 7.73, 7.36], "O45": [5.39, 0.21, 3.29], "O46": [6.78, 7.31, 10.35], "O47": [8.55, 10.86, 8.56], "O48": [5.07, 6.04, 1.7], "O49": [1.81, 4.07, 9.32], "O50": [3.94, 4.8, 7.3], "O51": [1.45, 9.39, 5.44], "O52": [8.63, 10.2, 3.62], "O53": [1.51, 9.02, 11.17], "O54": [6.7, 10.35, 6.12], "O55": [0.16, 11.2, 2.95], "O56": [2.75, 1.19, 10.45], "O57": [2.77, 1.43, 7.46], "O58": [6.71, 7.42, 5.26], "O59": [8.24, 1.8, 1.86], "O60": [7.07, 2.43, 4.32], "O61": [7.81, 2.42, 9.65], "O62": [5.51, -0.72, 8.87], "O63": [8.64, 2.92, 6.92], "Sn64": [5.4, 8.87, 5.83], "Sn65": [10.45, 10.08, 4.61], "Sn66": [9.1, 2.76, 0.29], "Sn67": [3.53, 0.73, 3.95], "Sn68": [3.55, 4.93, 2.71], "Sn69": [5.7, 10.12, 1.67], "Sn70": [0.89, 2.21, 3.1], "Sn71": [9.3, 10.88, 1.84], "Sn72": [7.09, 3.52, 8.0], "Sn73": [5.95, 6.79, 3.45], "Sn74": [2.37, 8.17, 3.92], "Sn75": [1.81, 7.9, 9.37], "Sn76": [9.7, 1.3, 7.5], "Sn77": [2.15, 10.49, 6.96], "Sn78": [0.85, 4.44, 0.28], "Sn79": [6.75, 0.69, 9.56], "Sn80": [0.47, 5.12, 4.43], "Sn81": [0.2, 7.51, 1.44], "Sn82": [3.96, 2.6, 11.47], "Sn83": [10.29, 7.51, 7.21], "Sn84": [8.54, 6.44, 9.51], "Zn85": [8.84, 2.72, 4.95], "Zn86": [5.46, 8.07, 9.18], "Zn87": [2.52, 2.88, 5.98], "Zn88": [5.37, 5.97, 6.77], "Zn89": [6.1, 5.05, 0.19], "Zn90": [3.61, 4.97, 9.21], "Zn91": [3.83, 7.4, 0.88], "Zn92": [5.63, 3.63, 4.93], "Zn93": [4.76, 1.12, 6.81], "Zn94": [10.32, 10.14, 9.84], "Zn95": [1.72, 2.03, 9.06], "Zn96": [7.82, 8.21, 0.88], "Zn97": [8.82, 5.42, 2.09], "Zn98": [2.51, 5.79, 6.59], "Zn99": [2.32, 10.43, 1.28], "Zn100": [7.88, -1.35, 7.1], "Zn101": [8.05, 5.95, 5.42], "Zn102": [3.93, 10.55, 9.74], "Zn103": [11.06, 4.34, 8.01], "Zn104": [6.79, 3.03, 2.44], "Zn105": [7.26, 11.3, 4.49], "Cu106": [8.85, 7.86, 3.4]}}, "gap_in_hse06_ev": 2.52, "gap_in_r2scan_ev": 1.28, "levels": [{"charges": "+3/+2", "above_valence_edge_in_hse06_ev": 0.17, "below_conduction_edge_in_hse06_ev": 2.35, "above_valence_edge_in_r2scan_ev": 0.01}, {"charges": "+2/+1", "above_valence_edge_in_hse06_ev": 2.14, "below_conduction_edge_in_hse06_ev": 0.38, "above_valence_edge_in_r2scan_ev": 1.17}, {"charges": "+1/0", "above_valence_edge_in_hse06_ev": null, "below_conduction_edge_in_hse06_ev": null, "notes_on_hse06": ["Here there is no value, as a carrier is spread over the cell at charge 0."]}, {"charges": "0/−1", "above_valence_edge_in_hse06_ev": null, "below_conduction_edge_in_hse06_ev": null, "notes_on_hse06": ["Here there is no value, as a carrier is spread over the cell at charge 0 and −1."]}], "vertical_levels": [{"from_charge": "+3", "to_charge": "+2", "above_valence_edge_in_hse06_ev": 1.44, "below_conduction_edge_in_hse06_ev": 1.08}, {"from_charge": "+1", "to_charge": "+2", "above_valence_edge_in_hse06_ev": 0.67, "below_conduction_edge_in_hse06_ev": 1.85}], "u_by_charge_in_hse06_ev": {"+2": 1.97}, "states_in_hse06": [{"charge": "+3", "unpaired_electrons": 0, "carriers": "on or beside the defect", "lowest_of_the_charges_tried_at_fermi_levels": "below 0.17 eV", "formation_energy_in_r2scan_ev": -1.86, "correction_included_in_hse06_ev": 1.52, "bonds_of_the_added_Cu": "O at 1.78, O at 1.88, O at 1.89, O at 1.90, O at 2.40 Å", "other_minima": [{"uncorrected_energy_over_this_in_hse06_ev": -0.46, "unpaired_electrons": 2, "carriers": "some trapped elsewhere in the film"}], "unpaired_electrons_tried_in_either_method": [0, 2], "starts": {"HSE06": 2, "r²SCAN": 19}, "largest_force_ev_per_angstrom": 0.031, "relaxed_positions_of_atoms_that_moved_over_0.15_angstrom": {"O4": [10.56, 2.54, 8.96], "O7": [0.54, 10.87, 8.02], "O9": [4.41, 7.88, 4.3], "O12": [0.4, 2.65, 1.15], "O13": [7.14, 4.84, 1.87], "O14": [9.21, 7.02, 0.36], "O15": [8.23, 6.68, 3.14], "O18": [5.03, 5.28, 4.18], "O21": [9.96, 0.6, 10.9], "O23": [7.15, 5.08, 9.31], "O25": [10.85, 5.78, 2.37], "O29": [9.66, 4.46, 0.04], "O30": [8.27, 7.55, 7.55], "O34": [1.07, 4.11, 6.23], "O38": [4.04, 9.36, 0.67], "O41": [9.29, 8.85, 2.01], "O42": [6.37, 8.37, 2.17], "O43": [10.63, 8.44, 8.93], "O44": [5.22, 7.67, 7.12], "O46": [6.84, 7.6, 10.04], "O48": [4.91, 6.05, 1.55], "O50": [3.84, 4.67, 7.25], "O52": [8.51, 10.26, 3.82], "O53": [1.2, 9.11, 11.16], "O55": [0.02, 11.23, 3.01], "O58": [7.04, 7.77, 4.82], "O59": [8.35, 1.98, 1.68], "O63": [8.74, 3.03, 6.98], "Sn64": [5.44, 8.89, 5.62], "Sn65": [10.63, 10.19, 4.69], "Sn66": [9.5, 2.47, 0.03], "Sn71": [9.13, 10.91, 1.94], "Sn73": [6.19, 6.54, 3.05], "Sn83": [10.4, 7.46, 7.11], "Sn84": [8.47, 6.6, 9.37], "Zn86": [5.32, 8.15, 9.0], "Zn88": [5.13, 5.87, 6.59], "Zn89": [5.99, 4.89, 0.23], "Zn94": [10.66, 10.15, 9.76], "Zn96": [7.74, 8.29, 0.7], "Zn97": [8.95, 5.44, 1.69], "Zn98": [2.39, 5.64, 6.56], "Zn101": [7.97, 6.31, 5.93], "Zn105": [7.13, 11.43, 4.63], "Cu106": [8.32, 8.4, 3.57]}}, {"charge": "+2", "unpaired_electrons": 1, "carriers": "on or beside the defect", "lowest_of_the_charges_tried_at_fermi_levels": "above 0.17 eV and below 2.14 eV", "formation_energy_in_r2scan_ev": -1.85, "correction_included_in_hse06_ev": 0.77, "bonds_of_the_added_Cu": "O at 1.96, O at 1.98, O at 2.06, O at 2.08, O at 2.34 Å", "atoms_with_most_spin": [{"atom": "Cu106", "spin": 0.72}], "other_minima": [{"uncorrected_energy_over_this_in_hse06_ev": 0.09, "unpaired_electrons": 1}], "unpaired_electrons_tried_in_either_method": [1], "starts": {"HSE06": 2, "r²SCAN": 14}, "largest_force_ev_per_angstrom": 0.032, "relaxed_positions_of_atoms_that_moved_over_0.15_angstrom": {"O3": [2.34, 7.17, 2.24], "O4": [10.57, 2.56, 8.96], "O7": [0.59, 10.87, 8.06], "O10": [2.02, 6.35, 4.79], "O12": [0.39, 2.65, 1.21], "O13": [7.25, 4.47, 1.32], "O14": [9.02, 6.9, 0.3], "O15": [7.9, 6.36, 3.32], "O17": [0.4, 8.4, 3.53], "O18": [4.94, 5.22, 4.25], "O21": [9.99, 0.62, 10.87], "O23": [6.84, 5.17, 8.9], "O29": [9.7, 4.44, -0.01], "O36": [1.4, 6.87, 7.53], "O40": [9.73, 5.72, 8.22], "O41": [9.4, 8.76, 1.88], "O42": [6.39, 8.44, 2.26], "O43": [10.66, 8.46, 8.94], "O44": [5.1, 7.68, 7.31], "O46": [6.54, 7.29, 10.27], "O48": [4.81, 6.11, 1.79], "O49": [1.68, 4.12, 9.43], "O51": [1.5, 9.36, 5.6], "O52": [8.57, 10.21, 3.79], "O53": [1.25, 9.17, 11.15], "O58": [6.92, 7.76, 5.0], "O59": [8.37, 1.83, 1.68], "O63": [8.81, 2.98, 6.91], "Sn65": [10.56, 10.13, 4.74], "Sn66": [9.47, 2.49, 0.08], "Sn68": [3.64, 4.73, 2.78], "Sn75": [1.75, 7.78, 9.3], "Sn78": [0.8, 4.53, 0.47], "Sn81": [0.36, 7.57, 1.62], "Sn84": [8.29, 6.5, 9.37], "Zn86": [5.25, 8.19, 9.16], "Zn88": [5.52, 5.84, 7.18], "Zn89": [5.91, 5.12, 0.17], "Zn91": [3.68, 7.45, 0.88], "Zn94": [10.73, 10.13, 9.8], "Zn96": [7.67, 8.19, 0.74], "Zn97": [8.81, 5.46, 1.71], "Zn104": [6.84, 2.94, 2.31], "Cu106": [8.32, 8.28, 3.58]}}, {"charge": "+1", "unpaired_electrons": 0, "carriers": "on or beside the defect", "lowest_of_the_charges_tried_at_fermi_levels": "above 2.14 eV", "formation_energy_in_r2scan_ev": -0.68, "correction_included_in_hse06_ev": 0.31, "bonds_of_the_added_Cu": "O at 1.89, O at 1.90 Å", "other_minima": [{"uncorrected_energy_over_this_in_hse06_ev": 0.72, "unpaired_electrons": 2, "carriers": "some away from the defect"}], "unpaired_electrons_tried_in_either_method": [0, 2], "starts": {"HSE06": 2, "r²SCAN": 17}, "largest_force_ev_per_angstrom": 0.019, "relaxed_positions_of_atoms_that_moved_over_0.15_angstrom": {"Sn65": [10.59, 10.17, 4.64], "Zn88": [5.45, 5.92, 7.02], "Cu106": [8.01, 8.63, 4.33]}}, {"charge": "0", "unpaired_electrons": 1, "carriers": "some spread over the cell", "bonds_of_the_added_Cu": "O at 1.91, O at 1.91, O at 2.42 Å", "atoms_with_most_spin": [{"atom": "Sn69", "spin": 0.02, "from_the_added_atom_angstrom": 3.9, "bonds": "O at 1.97, O at 1.98, O at 2.04, O at 2.05, O at 2.09 Å"}], "unpaired_electrons_tried_in_either_method": [1], "starts": {"HSE06": 2, "r²SCAN": 17}, "largest_force_ev_per_angstrom": 0.011, "relaxed_positions_of_atoms_that_moved_over_0.15_angstrom": {"Sn65": [10.59, 10.18, 4.64], "Zn88": [5.44, 5.92, 7.01], "Cu106": [8.06, 8.6, 4.35]}}, {"charge": "−1", "unpaired_electrons": 0, "carriers": "some spread over the cell", "bonds_of_the_added_Cu": "O at 1.91, O at 1.92, O at 2.37 Å", "other_minima": [{"uncorrected_energy_over_this_in_hse06_ev": 0.17, "unpaired_electrons": 0}], "unpaired_electrons_tried_in_either_method": [0], "starts": {"HSE06": 3, "r²SCAN": 18}, "largest_force_ev_per_angstrom": 0.029, "relaxed_positions_of_atoms_that_moved_over_0.15_angstrom": {"Sn65": [10.59, 10.18, 4.64], "Zn88": [5.51, 5.91, 7.11], "Zn94": [10.52, 10.13, 9.92], "Cu106": [8.09, 8.58, 4.38]}}]}